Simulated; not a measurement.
{"reaction": "[Sn(C₂O₄)(OH)₂(H₂O)₂] + 2 e⁻ ⇌ [Sn(C₂O₄)(OH)₂]²⁻ + 2 H₂O", "what": "Reduction of Sn(IV) with 1 × oxalate, at a net charge of 0, to Sn(II), with no proton", "ligand": {"name": "oxalate", "as_a_neutral_molecule": "C₂H₂O₄", "SMILES_without_its_movable_protons,_and_with_its_donors_numbered": "[O-:1]C(=[O:2])C([O-:3])=[O:4]"}, "about": "An equilibrium in water at 25 °C and infinite dilution, of the sort that decides what wet etches, cleans and polishes dissolve and keep in solution. A complex here has one central atom, and is given in its lowest form found, with whatever number of bound waters that has. Ions and ligands are crossed to fill series, so many of these species would really precipitate, polymerise or react further, or form too slowly to be seen, and none of that is considered.", "series": ["Reduction of M(IV) with 1 × oxalate, at a net charge of 0, to M(II), with no proton", "Reduction of Sn(IV) with 1 × L, at a net charge of 0, to Sn(II), with no proton", "Reduction of Sn(IV) with n × oxalate, at a net charge of 0, to Sn(II), with no proton", "Reduction of Sn(IV) with 1 × oxalate, at a net charge of q, to Sn(II), with no proton"], "method": {"solvent": "There are two models of the water, both inside a continuum. The fuller one gives each solute 12 explicit outer waters, beyond any that are bound to its centre. The other has no outer waters. The continuum has no hydrogen bonds, and hydrates small or highly charged ions too weakly, so without outer waters a reaction that neutralises charge is often too favourable by many powers of ten.", "structures": "The learned potential OrbMol-v2, with a cheap continuum and corrections from DFT, searched the number of bound waters, the donors, the protons' places, the shape and the conformation. The lowest forms were then relaxed in B3LYP-D4 by PySCF, in C-PCM water with SMD's radii, with def2-SVP on H to F, def2-TZVP on heavier atoms (less the main groups' f functions), and diffuse functions on N, chalcogens and halogens. They were ranked by their free energy in ωB97M-V, the main method, less 8 kJ/mol for each bound water, which is our estimate of its gain from outer waters. The lowest was given outer waters, as were any close second and any likely form with one or two more bound waters, which may last only among outer ones. The lowest of those was then taken, by that method and the potential's vibrations, or by DFT's own where those were in doubt. It's used in every method. The model with no outer waters uses the form from which that cluster was begun, which needn't be its own lowest. Except under its clusters, a species is described below as it is with no outer waters.", "outer_waters": "The learned potential searched about 250 arrangements of the outer waters on that form, and B3LYP-D4 relaxed the whole of the likeliest cluster in which the solute keeps its protons and ligands. Its vibrations are from one-sided differences of DFT's forces, less the potential's estimate of their anharmonic error. A solute X has the chemical potential of X(H₂O)₁₂, less that of (H₂O)₁₂ at a twelfth of the liquid's concentration. One minimum so stands for the liquid's many arrangements. Bound waters may come off as it relaxes, which leaves more than 12 outer ones, and those further ones are subtracted at water's own chemical potential. The solute's conformation isn't searched again among the waters, so it may keep an inner hydrogen bond that they would really open. A free ligand, or an ion with only water's ligands, usually has the mean of two or three independent searches. Any CCSD(T) value with outer waters is ωB97M-V's, plus what CCSD(T) changes in the reaction without them, in which each proton is for this counted as H₃O⁺ less H₂O. There is none if a species has another form among the waters.", "free_energies": "All methods share the terms for nuclear motion: a rigid rotor with B3LYP-D4's unscaled harmonic vibrations, from differences of its forces, with Grimme's free-rotor entropy for modes under about 100 cm⁻¹. Small imaginary wavenumbers, which waters' nearly free turns often give, count as real. The terms include the spin's multiplicity and the symmetry number, which for a complex and its clusters is that of its donors on the nearest ideal polyhedron, halved if it's chiral and its ligand isn't. A linear complex has the whole molecule's, if that is larger. Other forms, conformers and orbital degeneracy aren't counted. Solutes are at 1 mol/L, and water is the pure liquid.", "energies": "Final energies are single points by PySCF, in the def2-TZVPD basis with density fitting, in SMD's continuum of water at 25 °C, with SMD18's radii for Br and I and at least 2 Å for each metal. Elements past Kr have def2's scalar-relativistic core potentials, and there is no other relativity, no spin–orbit coupling and no counterpoise correction. The second continuum is C-PCM, with 1.2 times the van der Waals radii (1.32 Å for H, and at least 2.4 Å for metals) and no surface tensions. The values in a vacuum are on the same structures. There most ions with two or more negative charges don't bind their last electrons, which only the basis holds in. CCSD(T) is a composite estimate of its basis limit in a vacuum, with ωB97M-V's solvation energy added: Hartree–Fock in quadruple zeta, MP2's correlation extrapolated from triple and quadruple zeta (both by PySCF), and Psi4's DLPNO-CCSD(T) less its local MP2 in triple zeta, with its normal cut-offs, but for a tight one on pairs and looser ones on triples. The bases are jun-cc-pV(n+d)Z for H, B to F and Al to Cl, cc-pwCVnZ for the d block, and aug-cc-pwCVnZ less its highest diffuse shell for the heavier p block, with core potentials from Cu on. The d block's outer cores and the heavier p block's d shells are correlated, and other cores are frozen. On 14 small reactions of ours, the local approximation was 0.014 eV (0.6% of their mean size) from canonical CCSD(T) on average, and at most 0.04 eV (3%), and bound every complex a little too weakly.", "water": "With outer waters, a water molecule's chemical potential is the step from (H₂O)₁₂ to (H₂O)₁₃, by the means of about 16 searches of each. Without them, it's that of one molecule in the continuum, at 55.34 mol/L.", "protons": "With outer waters, the proton's chemical potential is calculated, as the step from (H₂O)₁₂ to H⁺(H₂O)₁₂. Without them it isn't calculated: its hydration free energy is −1112.5 kJ/mol, which Tissandier and colleagues derived from measurements (as given by Kelly, Cramer and Truhlar, J. Phys. Chem. B 111, 408).", "electrons": "The electron is at the standard hydrogen electrode, with H₂ gas at 1 bar calculated in the same method.", "properties": "Charges, spins and Wiberg's bond orders are of ωB97M-V's orbitals in SMD, in intrinsic atomic orbitals that are built on the free atoms' Hartree–Fock orbitals. The frontier levels are that calculation's too, where the lowest empty one is often a diffuse state, and the dipole is about the centre of mass.", "tests": "Of 464 species that were searched again with twice the starts, 13 came out over 14 kJ/mol lower with outer waters, which is 2.5 powers of ten in a constant, and 13 as much higher. The largest fall was 25 kJ/mol. Of 925 searches of outer waters on ions that had several, 1 ended over 25 kJ/mol above their middle one, or the lower of two. Such a stray is left out, but wouldn't be noticed in a complex with a ligand, which nearly always has only one. In 189 reactions with no outer waters, ωB97M-V/def2-QZVPPD was 2.9 kJ/mol from the main method on average (4.2% of their free energies' mean size). In 189 reactions with no outer waters, ωB97M-V by Psi4 was 0.9 kJ/mol from the main method on average (1.3% of their free energies' mean size).", "runs": "The runs below include those on rival forms, whose warnings needn't apply to the forms that are used."}, "results": [{"model": "with 12 outer waters", "equation": "[Sn(C₂O₄)(OH)₂(H₂O)₂] + 2 e⁻ ⇌ [Sn(C₂O₄)(OH)₂]²⁻ + 2 H₂O", "known_error": "Against 76 potentials that were measured, or follow from measured constants, ωB97M-V's values with 12 outer waters were 0.20 V off on average (34% of their mean size), with a mean error of +0.12. The other methods' average misses were: PBE0-D3(BJ) 0.19, r²SCAN-D4 0.31, CCSD(T) 0.08 (on 12). Between like-charged cases that differ only in the ion or the ligand, the 104 changes were off by 35% of their measured mean size, and 96% of the 83 of 0.2 V or more had the right sign. Within one oxidation state, the 46 changes were off by 14% of their measured mean size, and 100% of the 35 of 0.2 V or more had the right sign. The check of ωB97M-V, whose marks were 0.3 V, 50% and 85%, was passed. For the 2 with this case's charges, the mean error was −0.18. For the 4 with this ion, the mean error was −0.08. Too few have this ligand to give an error for those.", "scatter": "Independent searches of one solute's outer waters scatter by about 6 kJ/mol, which here is a standard deviation of about 0.04 in the value.", "standard potential against the hydrogen electrode, in V": {"ωB97M-V": -0.25, "PBE0-D3(BJ)": -0.1, "r²SCAN-D4": -0.22, "CCSD(T)": -0.34}, "agreement": "The 4 methods agree in sign, and span 0.24, or 96% of ωB97M-V's value. They share the structures and the model of the water, whose errors aren't in that spread."}, {"model": "with no outer waters", "equation": "[Sn(C₂O₄)(OH)₂(H₂O)₂] + 2 e⁻ ⇌ [Sn(C₂O₄)(OH)₂]²⁻ + 2 H₂O", "known_error": "Against 76 potentials that were measured, or follow from measured constants, ωB97M-V's values with no outer waters were 0.47 V off on average (83% of their mean size), with a mean error of +0.43. The other methods' average misses were: PBE0-D3(BJ) 0.36, r²SCAN-D4 0.27, LC-ωPBE-D3(BJ) 0.44, CCSD(T) 0.29 (on 12). Between like-charged cases that differ only in the ion or the ligand, the 104 changes were off by 29% of their measured mean size, and 99% of the 83 of 0.2 V or more had the right sign. Within one oxidation state, the 46 changes were off by 18% of their measured mean size, and 100% of the 35 of 0.2 V or more had the right sign. The check of ωB97M-V, whose marks were 0.3 V, 50% and 85%, was missed. For the 2 with this case's charges, the mean error was −0.12. For the 4 with this ion, the mean error was +0.70. Too few have this ligand to give an error for those.", "standard potential against the hydrogen electrode, in V": {"ωB97M-V": -0.03, "PBE0-D3(BJ)": -0.13, "r²SCAN-D4": -0.21, "LC-ωPBE-D3(BJ)": -0.28, "CCSD(T)": -0.22}, "agreement": "The 5 methods agree in sign, and span 0.25. They share the structures and the model of the water, whose errors aren't in that spread.", "in_another_continuum": {"ωB97M-V in C-PCM": -0.08}}], "free_energy's_parts_kJ_per_mol, with H₂ as the reductant": {"ωB97M-V energy in a vacuum": 3001.8, "ωB97M-V SMD solvation": -658.4, "the protons' cited hydration": -2225.1, "B3LYP-D4 nuclear motion, with spin and symmetry": -113.1, "total with no outer waters": 5.3, "ωB97M-V change to the model with outer waters": 42.2, "total with 12 outer waters": 47.5}, "species": [{"species": "[Sn(C₂O₄)(OH)₂(H₂O)₂]", "spin": "singlet", "coordination_number": 6, "shape": "octahedral", "opposite_each_other": ["H₂O and H₂O", "OH and carboxyl O of C₂O₄", "OH and carboxyl O of C₂O₄"], "bonds_to_the_centre": [{"donor": "carboxyl O of C₂O₄", "B3LYP-D4_lengths_Å": [2.104, 2.105], "ωB97M-V_bond_orders": [0.43, 0.43]}, {"donor": "OH", "B3LYP-D4_lengths_Å": [1.994, 1.994], "ωB97M-V_bond_orders": [0.66, 0.66]}, {"donor": "H₂O", "B3LYP-D4_lengths_Å": [2.215, 2.215], "ωB97M-V_bond_orders": [0.32, 0.32]}], "ωB97M-V_charges_e": {"Sn": 2.01, "C₂O₄": -1.37, "OH, on average": -0.53, "H₂O, on average": 0.21}, "most_positive_proton": {"on": "O", "ωB97M-V_charge_e": 0.453, "B3LYP-D4_bond_length_Å": 0.975}, "ωB97M-V_levels_eV": {"highest filled": -10.369, "lowest empty": 0.115}, "ωB97M-V_dipole_D": 16.94, "ωB97M-V_SMD_solvation_energy_kJ_per_mol": -235.7, "CCSD_T1_diagnostic": 0.016, "B3LYP-D4_zero_point_energy_kJ_per_mol": 268.3, "symmetry_number": 2, "searched": {"relaxations by the learned potential": 440, "constitutions ranked by DFT": 36, "forms that DFT began to relax": 12}, "other_forms": [{"form": "[Sn(C₂O₄)(OH)₂(H₂O)₃]", "spin": "singlet", "shape": "pentagonal bipyramidal", "donors": {"carboxyl O of C₂O₄": 2, "H₂O": 3, "OH": 2}, "free_energy_above_it_with_no_outer_waters_kJ_per_mol": {"ωB97M-V": 15.2, "PBE0-D3(BJ)": 20.9, "r²SCAN-D4": 13.4, "LC-ωPBE-D3(BJ)": 23.2}}], "B3LYP-D4_harmonic_wavenumbers_cm⁻¹": "58 67 77 99 110 128 137 149 161 172 178 185 205 220 272 286 331 344 354 488 489 501 559 575 586 593 703 709 792 850 870 904 924 1272 1370 1573 1578 1727 1741 3704 3704 3770 3775 3778 3778", "B3LYP-D4_atoms_Å": "Sn 0.000 0.000 0.000; O 0.776 -1.936 0.272; C 1.941 -2.170 -0.253; O 2.536 -3.234 -0.188; C 2.570 -0.954 -1.012; O 1.838 0.118 -1.018; O 3.665 -1.055 -1.542; O -1.511 -0.514 1.195; O -0.409 1.841 -0.647; O 1.190 0.652 1.750; O -0.872 -0.840 -1.855; H -2.150 0.214 1.277; H -1.236 2.170 -0.256; H 0.682 1.054 2.478; H 1.927 1.260 1.556; H -1.137 -1.777 -1.821; H -1.633 -0.348 -2.215", "forms_compared_with_outer_waters": {"about": "Each is from its own search, and as DFT left it. Their free energies are by ωB97M-V and the learned potential's vibrations, and are unsure by about 10 kJ/mol. ", "forms": [{"form": "[Sn(C₂O₄)(OH)₂(H₂O)₂]", "spin": "singlet", "shape": "octahedral", "donors": {"carboxyl O of C₂O₄": 2, "OH": 2, "H₂O": 2}, "free_energy_kJ_per_mol": 0}, {"form": "[Sn(C₂O₄)(OH)₂(H₂O)₃]", "spin": "singlet", "shape": "pentagonal bipyramidal", "donors": {"carboxyl O of C₂O₄": 2, "H₂O": 3, "OH": 2}, "free_energy_kJ_per_mol": 26}]}, "its_clusters_with_outer_waters": [{"hydrogen_bonds_given_to_the_outer_waters": 5, "hydrogen_bonds_taken_from_them": 6, "ωB97M-V_charge_on_them_e": 0.14, "B3LYP-D4_bonds_to_the_centre_Å": {"carboxyl O of C₂O₄": [2.114, 2.14], "OH": [2.001, 2.029], "H₂O": [2.113, 2.157]}, "ωB97M-V_chemical_potential_less_that_with_no_outer_waters_kJ_per_mol": -29.1}], "the_first_cluster's_B3LYP-D4_atoms_Å": "Sn 0.000 0.000 0.000; O 1.349 -1.512 0.603; C 2.540 -1.466 0.113; O 3.391 -2.335 0.272; C 2.855 -0.189 -0.732; O 1.851 0.612 -0.883; O 3.978 -0.010 -1.187; O -1.389 -0.949 1.133; O -1.065 1.508 -0.773; O 0.690 1.118 1.711; O -0.264 -1.142 -1.759; H -2.262 -0.897 0.709; H -1.356 2.137 -0.072; H -0.040 1.151 2.398; H 0.888 2.091 1.481; H -0.709 -2.052 -1.711; H -0.445 -0.680 -2.642; O -1.271 -3.524 -1.544; H -1.209 -3.682 -0.568; H -2.216 -3.578 -1.755; O 1.724 -4.630 0.965; H 0.836 -4.226 1.088; H 2.328 -3.874 0.821; O -0.577 0.096 -4.028; H -1.454 -0.021 -4.424; H -0.520 1.059 -3.801; O -0.903 -3.630 1.157; H -1.085 -2.660 1.264; H -1.539 -4.089 1.726; O 1.515 -5.876 -1.491; H 1.613 -5.446 -0.606; H 2.188 -6.572 -1.500; O 1.910 3.313 -1.498; H 1.975 2.357 -1.282; H 1.170 3.328 -2.144; O -1.802 3.197 1.324; H -1.856 2.540 2.055; H -2.644 3.675 1.327; O -1.546 1.085 3.120; H -1.648 0.925 4.090; H -1.757 0.247 2.659; O 0.962 3.636 1.101; H -0.011 3.758 1.093; H 1.243 3.647 0.155; O -0.352 2.653 -3.049; H -1.028 3.284 -3.337; H -0.674 2.286 -2.176; O 4.470 2.463 -2.551; H 4.335 1.597 -2.114; H 3.656 2.953 -2.323; O -1.799 0.759 5.823; H -2.653 0.389 6.096; H -1.140 0.153 6.200"}, {"species": "[Sn(C₂O₄)(OH)₂]²⁻", "spin": "singlet", "coordination_number": 4, "shape": "distorted seesaw", "bonds_to_the_centre": [{"donor": "carboxyl O of C₂O₄", "B3LYP-D4_lengths_Å": [2.284, 2.68], "ωB97M-V_bond_orders": [0.34, 0.16]}, {"donor": "OH", "B3LYP-D4_lengths_Å": [2.109, 2.153], "ωB97M-V_bond_orders": [0.59, 0.54]}], "ωB97M-V_charges_e": {"Sn": 1.01, "C₂O₄": -1.69, "OH, on average": -0.66}, "most_positive_proton": {"on": "O", "ωB97M-V_charge_e": 0.366, "B3LYP-D4_bond_length_Å": 0.97}, "ωB97M-V_levels_eV": {"highest filled": -8.277, "lowest empty": 1.025}, "ωB97M-V_dipole_D": 14.96, "ωB97M-V_SMD_solvation_energy_kJ_per_mol": -832.6, "CCSD_T1_diagnostic": 0.0187, "B3LYP-D4_zero_point_energy_kJ_per_mol": 128.7, "symmetry_number": 0.5, "searched": {"relaxations by the learned potential": 220, "constitutions ranked by DFT": 16, "forms that DFT began to relax": 9}, "B3LYP-D4_harmonic_wavenumbers_cm⁻¹": "36 52 91 104 118 132 167 185 188 204 337 380 436 466 493 571 692 737 762 860 887 1332 1444 1623 1634 3787 3791", "B3LYP-D4_atoms_Å": "Sn 0.000 0.000 0.000; O -1.952 0.530 -1.758; C -2.135 1.761 -1.959; O -2.928 2.272 -2.780; C -1.272 2.748 -1.086; O -0.441 2.225 -0.264; O -1.432 3.970 -1.232; O -1.746 -0.257 1.156; O 0.933 0.650 1.829; H -1.504 -0.259 2.095; H 1.897 0.641 1.731", "its_clusters_with_outer_waters": [{"hydrogen_bonds_given_to_the_outer_waters": 0, "hydrogen_bonds_taken_from_them": 8, "ωB97M-V_charge_on_them_e": -0.64, "B3LYP-D4_bonds_to_the_centre_Å": {"carboxyl O of C₂O₄": [2.244, 2.659], "OH": [2.147, 2.188]}, "ωB97M-V_chemical_potential_less_that_with_no_outer_waters_kJ_per_mol": -19.1}], "the_first_cluster's_B3LYP-D4_atoms_Å": "Sn 0.000 0.000 0.000; O -1.502 0.313 -2.172; C -1.378 1.437 -2.730; O -2.000 1.858 -3.726; C -0.313 2.387 -2.087; O 0.333 1.932 -1.092; O -0.128 3.524 -2.561; O -1.946 0.511 0.749; O 0.816 1.339 1.525; H -1.861 0.710 1.696; H 0.980 0.879 2.363; O -1.257 4.901 -4.673; H -0.750 5.724 -4.629; H -0.900 4.352 -3.936; O -3.957 0.476 -5.042; H -3.568 -0.389 -5.309; H -3.235 0.938 -4.546; O -4.094 -1.059 0.649; H -3.946 -1.733 1.329; H -3.267 -0.492 0.664; O -5.878 -0.123 -3.228; H -5.194 0.105 -3.915; H -6.671 -0.361 -3.732; O -4.765 -2.194 -1.766; H -5.206 -1.473 -2.275; H -4.534 -1.787 -0.896; O -2.801 -2.005 -5.600; H -2.607 -2.150 -4.634; H -3.461 -2.678 -5.827; O -2.291 -2.195 -2.950; H -3.185 -2.260 -2.528; H -2.001 -1.278 -2.732; O 1.429 4.831 -0.524; H 2.028 4.121 -0.193; H 0.950 4.418 -1.275; O -0.327 3.840 1.513; H 0.235 4.287 0.844; H 0.063 2.929 1.578; O -4.886 3.585 1.542; H -4.046 3.396 1.048; H -4.685 3.360 2.462; O -2.616 3.062 0.122; H -1.840 3.465 0.580; H -2.438 2.093 0.246; O 2.917 2.735 0.601; H 2.171 2.192 0.988; H 3.446 3.017 1.362"}], "run_times": ["a search by a learned potential (OrbMol-v2, with a cheap continuum), with single points by B3LYP-D4 in C-PCM water in PySCF (20 atoms): 199 s on 16 vCPUs (Intel Xeon).", "relaxation of the likeliest forms by B3LYP-D4 in C-PCM water, in PySCF, 3 runs (17 to 20 atoms): 279 to 963 s each on 8 vCPUs (AMD EPYC, Intel Xeon).", "a search by a learned potential (OrbMol-v2, with a cheap continuum), with single points and forces by B3LYP-D4 in C-PCM water in PySCF, 2 runs (17 to 20 atoms): 239 to 435 s each on 16 vCPUs (AMD EPYC).", "a search by a learned potential (OrbMol-v2, with a cheap continuum), with single points by B3LYP-D4 in C-PCM water in PySCF (3 atoms): 18 s on 8 vCPUs (AMD EPYC).", "relaxation of the likeliest forms by B3LYP-D4 in C-PCM water, in PySCF (3 atoms): 17 s on 4 vCPUs (AMD EPYC).", "vibrations by B3LYP-D4 in C-PCM water, in PySCF, 3 runs (2 to 11 atoms): 5 to 351 s each on 4 vCPUs (AMD EPYC).", "def2-TZVPD single points in PySCF, in four functionals in SMD water, and in ωB97M-V also in C-PCM and a vacuum, 10 runs (2 to 20 atoms): 5 to 771 s each on 4 vCPUs (AMD EPYC, Intel Xeon).", "vibrations by B3LYP-D4 in C-PCM water, in PySCF, 2 runs (17 to 20 atoms): 322 to 435 s each on 16 vCPUs (AMD EPYC).", "a search of outer waters by a learned potential (OrbMol-v2, with a cheap continuum), 3 runs (47 to 56 atoms): 703 to 1,611 s each on 32 vCPUs (AMD EPYC, Intel Xeon).", "relaxation with outer waters by B3LYP-D4 in C-PCM water, in PySCF, 3 runs (47 to 56 atoms): 841 to 1,563 s each on 16 vCPUs (AMD EPYC, Intel Xeon).", "def2-TZVPD single points in PySCF, in three functionals in SMD water, 2 runs (53 to 56 atoms): 905 to 1,075 s each on 32 vCPUs (AMD EPYC, Intel Xeon).", "vibrations with outer waters by B3LYP-D4 in C-PCM water, in PySCF, 4 runs (47 to 53 atoms): 1,451 to 2,492 s each on 32 vCPUs (AMD EPYC, Intel Xeon).", "a search for forms with more bound waters by a learned potential (OrbMol-v2, with a cheap continuum), with single points by B3LYP-D4 in C-PCM water in PySCF (14 atoms): 26 s on 8 vCPUs (AMD EPYC).", "def2-TZVPD single points in PySCF, in three functionals in SMD water (47 atoms): 991 s on 16 vCPUs (AMD EPYC).", "relaxation by B3LYP-D4 in C-PCM water, in PySCF (2 atoms): 17 s on 4 vCPUs (AMD EPYC)."]}